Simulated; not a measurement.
{"formula": "Ce2Y2CI5", "space_group": "C2/m", "property": "magnetic ground state among collinear orders", "method": {"name": "r²SCAN+rVV10", "program": "dft", "known_error": "On compounds of Ce, Yb and the actinides in our tests, it told rightly whether a magnet has a net moment or is an antiferromagnet in 29 of 41, and gave moments to 30 of 43 that have no magnetic order. Its competing phases and elements may have used any of our builds. Put on one zero, their energies agreed within 0.13 meV per atom in nine of ten, but about one magnetic run in fifty ended in another state."}, "notes": ["The moments are spins alone, and a site's is that within a sphere whose radius is about 0.4 of its atom's shortest bond.", "The values with spin–orbit coupling rest on a further run, with no atom moved and the spins started along c. All the others leave it out. A small change in Ce's spin doesn't show that the coupling matters little.", "r²SCAN leaves the 4f electron of trivalent Ce at the Fermi level, which can make an insulator a metal. A partly filled 4f shell has several states in r²SCAN, and a calculation can end in one that is up to 0.1 eV per atom above the lowest.", "Without a U, r²SCAN+rVV10 can turn an insulating oxide or halide with moments into a metal.", "r²SCAN+rVV10 can give a metal moments that are too large, or that the real one lacks, and can choose the wrong order.", "The moment on Ce is the spin alone, without the orbital moment, which opposes the spin and is usually larger."], "caution": "Some of these results are doubtful; see the notes after them.", "structure": {"cell": {"a": 18.843, "b": 4.033, "c": 8.723, "beta": 103.2}, "sites": [["Ce", "4i", 0.4995, 0, 0.1971], ["Y", "4i", 0.132, 0, 0.0661], ["C", "2a", 0, 0, 0], ["I", "2c", 0, 0, 0.5], ["I", "4i", 0.3259, 0, 0.1696], ["I", "4i", 0.3289, 0, 0.6614]], "relaxed_in": "r²SCAN+rVV10", "starting_structure": "a calculated one from the Open Quantum Materials Database"}, "values": {"magnetic_order": "antiferromagnetic", "kind_of_order_is_decided_in_this_method": true, "net_moment_μB_per_formula_unit": 0.0, "site_moments_μB": {"Ce": [0.95, -0.95]}, "with_spin_orbit": {"sizes_of_spin_moments_μB": {"Ce": 0.94}}, "without_it_on_the_same_k_points": {"sizes_of_spin_moments_μB": {"Ce": 0.96}}, "list_of_orders": [{"order": "spins opposed in all of the Ce–Ce pairs at 3.44 Å, all at 4.03 Å, none at 5.30 Å, none at 5.32 Å, all at 6.67 Å and half at 9.48 Å", "energy_meV_per_magnetic_atom": -15.6}, {"order": "the ground state's order (spins opposed in all of the Ce–Ce pairs at 3.44 Å, all at 4.03 Å, none at 5.30 Å, all at 5.32 Å, none at 6.67 Å and half at 9.48 Å)", "energy_meV_per_magnetic_atom": -15.5}, {"order": "spins opposed in none of the Ce–Ce pairs at 3.44 Å, none at 4.03 Å, none at 5.30 Å, all at 5.32 Å, all at 6.67 Å and none at 9.48 Å", "energy_meV_per_magnetic_atom": -9.2}, {"order": "spins opposed in all of the Ce–Ce pairs at 3.44 Å, none at 4.03 Å, all at 5.30 Å, none at 5.32 Å, none at 6.67 Å and all at 9.48 Å", "energy_meV_per_magnetic_atom": -4.8}, {"order": "parallel spins", "energy_meV_per_magnetic_atom": 0}]}, "ground_state": {"method": "r²SCAN+rVV10", "program": "dft", "energy_above_hull_meV_per_atom": 14}, "notes_on_the_results": {"notes": ["By their coarse meshes of k-points, the list's energies can be several meV off.", "The crystal's strongest bonds, judged by their lengths, formed layers before its relaxation, and now form a three-dimensional network.", "Spins are opposed in all of the Ce–Ce pairs at 3.44 Å and in all at 4.03 Å. The pairs that I bridges at over 140° are Ce–I–Ce at 6.64 Å (180°), all parallel.", "This is the lowest state found from 13 collinear starts. The list's distances and energies, per Ce, are from rougher runs with fewer k-points, on the structure relaxed from parallel spins. With the two compared states relaxed and with the full k-points, this state lies 16.5 meV per Ce below parallel spins. The order that is lowest in the list ends 0.4 meV per Ce above this one. The list leaves out further states, from −1.1 up."]}}